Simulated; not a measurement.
{"material": "amorphous Al₈₀B₁₃Ca₇ oxide", "family": "silicate glasses and oxynitrides", "design": {"base": "Al", "second": "Ca", "second_percent": 7, "third": "B", "third_percent": 13, "fourth": null, "fourth_percent": 0, "nitrogen": 0}, "nominal_atomic_percent": {"Al": 32.45, "B": 5.27, "Ca": 2.84, "O": 59.43}, "method": "One cell of this glass, which learned potentials quenched from the melt and DFT then relaxed. One cell's values scatter about the glass's. Springs kept the hot anions from pairing. So fast a quench leaves more disorder than a real glass has, and the composition may really crystallise or unmix. VASP then calculated the cells in r²SCAN+rVV10 at one k-point, without spin. A cell counts as relaxed if no force is over 0.15 eV/Å. A learned potential proposes how the ions follow a strain or a field, and directions in which it slides are pinned. That can leave one cell's modulus a fifth too high. The moduli are Voigt's averages, an upper bound. Neighbours are counted within 1.32 times the cation's usual distance to its three nearest anions, and their means are over the cations. The mean bond length averages each kind of bond's median. The formation energy is from the elements' crystals and molecules, whose runs had their own cutoff and k-meshes, with no correction. The electrons' responses are plain r²SCAN's. The spectrum is of independent electrons on a finer mesh, with the empty bands raised by HSE06's shift. Tauc's line is fitted where α is 30,000 to 200,000 per cm, and no gap is given where it ends well below the cells' lowest transitions. The index is at 633 nm, from ε∞ in a finite field, with that spectrum's dispersion.", "check_against_measurements": {"summary": "Against measurements on dense films and bulk glasses of oxides and oxynitrides, this method's mean error, and its root-mean-square error in a change, were: density 1% low and 5% (45 cases); Young's modulus 18% low and 21% (29 cases); index 1% high and 3% (34 cases); dielectric constant κ 3% low and 37% (76 cases); Tauc gap 13% low and 23% (31 cases, and 1 with no value). Over amorphous materials of all sorts, they were 1% high and 2% for 50 bond lengths, and 1% high and 13% for 53 coordination numbers. No formation energy or thermal conductivity was compared.", "properties": {"density": {"bar": "met", "least_change_taken_as_resolved": "12%"}, "Young's modulus": {"bar": "missed, with an error in a change of 21% (23% among films), against a bar of 11% and 64% for predicting no change", "least_change_taken_as_resolved": "26%"}, "refractive index": {"bar": "missed, with an error in a change of 4.1% among films, against a bar of 3.5% and 19% for predicting no change", "least_change_taken_as_resolved": "7%"}, "dielectric constant κ": {"bar": "missed, with an error in a change of 37% (45% among films), against a bar of 15% and 90% for predicting no change", "least_change_taken_as_resolved": "57%"}, "Tauc gap": {"bar": "missed, with an error in a change of 23%, against a bar of 9% and 39% for predicting no change", "least_change_taken_as_resolved": "26%"}, "mean bond length": {"bar": "missed, with an error in a change of 2.7% among films, against a bar of 2% and 22% for predicting no change", "least_change_taken_as_resolved": "4%"}, "mean coordination number": {"bar": "missed, with an error in a change of 13% (15% among films), against a bar of 10% and 69% for predicting no change", "least_change_taken_as_resolved": "17%"}}}, "atoms_in_the_cell": {"Al": 33, "B": 5, "Ca": 3, "O": 60}, "density_g_per_cm3": 3.061, "youngs_modulus_gpa": 107.025, "mean_coordination": 4.634, "mean_bond_length_angstrom": 1.84, "formation_energy_ev_per_atom": -3.141, "static_dielectric_constant": 9.41, "refractive_index": 1.668, "tauc_gap_ev": 5.839, "bulk_modulus_gpa": 88.228, "shear_modulus_gpa": 41.233, "electronic_dielectric_constant": 2.741, "hse06_gap_between_levels_at_gamma_ev": 5.768, "failures": [], "structure_from_the_learned_potential": {"cubic_cell_side_angstrom": 10.329, "positions_angstrom": {"Al": [[2.71, 1.486, 6.242], [6.441, 5.712, 4.023], [4.636, 0.17, 3.796], [7.68, 3.754, 7.936], [2.96, 10.307, 9.122], [6.057, 1.201, 1.256], [8.78, 2.401, 0.44], [9.639, 5.842, 4.649], [4.508, 9.19, 0.817], [4.13, 6.454, 5.991], [8.279, 3.448, 2.702], [9.725, 5.506, 7.361], [2.443, 5.707, 3.831], [1.637, 10.202, 4.018], [3.18, 1.538, 1.601], [6.825, 8.341, 4.742], [6.204, 7.123, 10.193], [8.003, 10.126, 7.447], [4.89, 4.764, 8.899], [4.188, 7.5, 2.929], [0.2, 0.988, 2.324], [7.277, 5.214, 1.062], [3.228, 7.368, 8.484], [2.985, 6.137, 0.925], [1.669, 3.879, 5.529], [0.546, 4.201, 2.394], [10.182, 0.34, 9.665], [0.546, 6.453, 10.307], [9.667, 2.096, 5.54], [7.071, 7.104, 7.186], [9.475, 9.681, 4.905], [1.527, 7.38, 5.485], [5.028, 3.608, 6.05]], "B": [[7.365, 2.62, 5.289], [0.266, 3.266, 8.913], [6.52, 1.558, 9.026], [1.104, 8.246, 1.84], [2.47, 3.661, 10.004]], "Ca": [[8.326, 8.857, 1.616], [4.977, 9.558, 7.001], [0.22, 8.437, 7.795]], "O": [[1.933, 1.166, 2.716], [4.655, 7.372, 0.784], [9.607, 3.911, 8.258], [3.674, 5.738, 2.545], [7.508, 2.048, 1.696], [1.076, 2.18, 6.038], [5.557, 1.707, 9.954], [9.092, 0.5, 6.236], [6.117, 5.291, 10.017], [3.542, 4.559, 10.05], [4.147, 9.255, 2.642], [1.288, 9.944, 9.129], [5.164, 5.134, 5.186], [9.0, 9.792, 8.798], [10.222, 4.412, 5.787], [3.366, 3.092, 6.001], [9.528, 0.472, 0.948], [7.854, 8.611, 6.5], [5.649, 7.484, 6.129], [3.359, 0.803, 7.663], [7.881, 6.325, 4.85], [10.054, 6.469, 8.814], [0.821, 9.344, 2.625], [10.239, 0.806, 4.09], [10.018, 2.669, 2.022], [2.517, 7.828, 6.966], [6.193, 9.784, 0.989], [1.232, 5.219, 1.111], [3.157, 0.378, 4.887], [2.486, 5.49, 5.703], [10.234, 2.131, 9.599], [2.212, 6.796, 9.739], [1.541, 3.785, 8.957], [0.839, 9.096, 5.273], [0.093, 7.82, 1.002], [1.761, 4.025, 3.69], [6.05, 2.541, 5.143], [0.863, 6.573, 3.962], [9.42, 4.796, 3.198], [2.33, 7.658, 1.838], [7.517, 6.927, 0.989], [6.538, 0.643, 7.99], [8.577, 4.147, 0.737], [4.749, 1.474, 2.484], [5.749, 3.747, 7.716], [10.219, 6.831, 6.23], [8.054, 2.802, 6.474], [5.885, 7.307, 3.489], [6.529, 7.809, 8.677], [4.247, 6.04, 7.851], [6.825, 4.602, 2.691], [3.424, 0.238, 0.459], [7.668, 2.383, 9.185], [3.986, 8.859, 9.076], [5.839, 9.867, 4.854], [3.295, 7.346, 4.524], [7.873, 5.507, 7.461], [8.307, 2.53, 4.28], [2.402, 2.69, 0.578], [8.304, 8.951, 3.879]]}}, "structure_relaxed_by_dft": {"cubic_cell_side_angstrom": 10.318, "positions_angstrom": {"Al": [[2.703, 1.495, 6.243], [6.423, 5.705, 4.004], [4.64, 0.18, 3.795], [7.678, 3.744, 7.92], [2.953, 10.308, 9.122], [6.05, 1.207, 1.251], [8.774, 2.401, 0.432], [9.627, 5.842, 4.632], [4.49, 9.19, 0.809], [4.119, 6.454, 5.987], [8.277, 3.438, 2.697], [9.718, 5.5, 7.34], [2.447, 5.698, 3.823], [1.647, 10.19, 4.019], [3.175, 1.555, 1.618], [6.815, 8.322, 4.737], [6.196, 7.124, 10.188], [7.981, 10.098, 7.447], [4.891, 4.753, 8.885], [4.175, 7.502, 2.916], [0.2, 0.984, 2.33], [7.276, 5.204, 1.053], [3.231, 7.366, 8.481], [3.001, 6.124, 0.92], [1.658, 3.881, 5.529], [0.55, 4.192, 2.386], [10.171, 0.327, 9.663], [0.55, 6.439, 10.292], [9.648, 2.063, 5.526], [7.055, 7.091, 7.184], [9.464, 9.654, 4.905], [1.533, 7.371, 5.474], [5.018, 3.606, 6.036]], "B": [[7.352, 2.607, 5.279], [0.271, 3.254, 8.893], [6.502, 1.561, 9.008], [1.111, 8.232, 1.848], [2.468, 3.667, 10.006]], "Ca": [[8.318, 8.842, 1.618], [4.955, 9.543, 6.986], [0.216, 8.429, 7.778]], "O": [[1.931, 1.169, 2.73], [4.647, 7.369, 0.791], [9.602, 3.906, 8.245], [3.679, 5.725, 2.543], [7.504, 2.049, 1.684], [1.062, 2.178, 6.039], [5.54, 1.72, 9.941], [9.075, 0.481, 6.238], [6.108, 5.288, 10.01], [3.545, 4.562, 10.043], [4.137, 9.259, 2.644], [1.286, 9.922, 9.117], [5.153, 5.13, 5.173], [8.979, 9.776, 8.801], [10.214, 4.424, 5.781], [3.352, 3.1, 6.0], [9.523, 0.466, 0.956], [7.846, 8.588, 6.492], [5.641, 7.473, 6.12], [3.354, 0.811, 7.663], [7.868, 6.307, 4.83], [10.058, 6.459, 8.794], [0.83, 9.334, 2.628], [10.222, 0.799, 4.095], [10.007, 2.662, 2.022], [2.54, 7.826, 6.953], [6.179, 9.78, 0.976], [1.236, 5.204, 1.098], [3.159, 0.387, 4.892], [2.471, 5.496, 5.702], [10.231, 2.117, 9.584], [2.216, 6.792, 9.733], [1.554, 3.766, 8.938], [0.849, 9.088, 5.269], [0.098, 7.804, 1.005], [1.755, 4.022, 3.691], [6.033, 2.523, 5.138], [0.863, 6.57, 3.946], [9.415, 4.785, 3.19], [2.341, 7.643, 1.84], [7.51, 6.918, 0.993], [6.519, 0.64, 7.972], [8.581, 4.147, 0.719], [4.75, 1.48, 2.485], [5.745, 3.735, 7.699], [10.208, 6.836, 6.214], [8.052, 2.793, 6.461], [5.87, 7.302, 3.482], [6.514, 7.806, 8.669], [4.247, 6.036, 7.845], [6.822, 4.592, 2.679], [3.403, 0.255, 0.471], [7.661, 2.377, 9.166], [3.98, 8.86, 9.086], [5.836, 9.853, 4.852], [3.29, 7.34, 4.515], [7.865, 5.498, 7.449], [8.299, 2.519, 4.269], [2.397, 2.713, 0.612], [8.291, 8.935, 3.874]]}}, "run_times": ["melt and quench on the learned potential PET-MAD-S 1.6 (with VASP's single points, to correct its pressure), 6 runs (99 to 101 atoms): 5,786 to 6,573 s each on 4 vCPUs (AMD EPYC).", "r²SCAN+rVV10 relaxation in VASP, 6 runs (99 to 101 atoms): 231 to 392 s each on 16 vCPUs (AMD EPYC, Intel Xeon).", "r²SCAN response to a field in VASP, 4 runs (101 atoms): 1,016 to 1,259 s each on 16 vCPUs (AMD EPYC).", "r²SCAN+rVV10 force constants in VASP, 4 runs (101 atoms): 493 to 811 s each on 16 vCPUs (AMD EPYC, Intel Xeon).", "r²SCAN+rVV10 elastic constants in VASP, 6 runs (99 to 101 atoms): 692 to 1,390 s each on 16 vCPUs (AMD EPYC, Intel Xeon).", "HSE06 levels in VASP, 4 runs (101 atoms): 96 to 185 s each on 16 vCPUs (AMD EPYC, Intel Xeon).", "r²SCAN optical spectrum in VASP, 4 runs (101 atoms): 409 to 572 s each on 16 vCPUs (AMD EPYC)."]}